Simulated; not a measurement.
{"property": "adsorption energy", "adsorbate": "CO", "adsorbate_name": "carbon monoxide", "adsorbate_formula": "CO", "surface": "a free monolayer of WSe₂", "series": ["Adsorption of light diatomic gases on a free monolayer of WSe₂, changing the molecule", "Adsorption of CO on layered materials, changing the material"], "definition": "The energy of the slab with one adsorbate, less those of the relaxed clean slab and the free adsorbate, so that a negative one means binding. It has no zero-point, thermal or spin–orbit term.", "method": "Plane-wave PAW DFT, with a dipole correction and Gaussian smearing of 0.01 eV, extrapolated to none. r²SCAN+rVV10 relaxed the slabs at a cutoff of 570 eV with a shifted 2×2 mesh. rev-vdW-DF2, RPBE-D3, HSE06-D3 and ωB97M-V are self-consistent single points on those structures, at 510 eV (570 for ωB97M-V). D3 is the dftd3 library's, with zero damping for RPBE and Becke–Johnson damping for HSE06. The free adsorbate is in a box, at Γ. The DFT code's cutoffs are the middle of a smooth edge, and its single points have its search for lower electronic states. The slab's runs have no spin, and that with the adsorbate was tested for a magnetic state.", "slab": "The sheet has the bulk crystal's lattice, and one atom is held so that it can't drift. Its cell has 32 Se and 16 W, and one adsorbate on one side, which is 0.66 per nm².", "search": "The learned potential PET-MAD with D3 proposed poses from 80 starts and 24 further moves. DFT took a few steps in 10 trials, and went on to relax 4. The search was for the whole molecule, and didn't look for its reactions, whose products may lie much lower. Starts were put in contact, so a barrier may lie between the gas and a structure here.", "known_errors": "Against 9 measured energies of hydrocarbons, N₂ and CO on graphite or graphene, r²SCAN+rVV10 passed our check. It missed them by 0.01 eV on average (3% of their mean), and changes between like cases by 0.02 eV (7%). The other methods' errors in the energies were 6% in rev-vdW-DF2 and 6% in RPBE-D3. No other layered crystal was checked, so this case counts as unchecked. In 76 adsorptions of molecules on silicon and, less often, its oxide and nitride, mostly weak ones, the mean differences from our values corrected to CCSD(T) were 8% (0.05 eV) for r²SCAN+rVV10, 10% for rev-vdW-DF2, 12% for ωB97M-V, 15% for RPBE-D3 and 17% for HSE06-D3. In 70 random cases, two searches that were at least as thorough as this one differed by over 0.05 eV in five (by up to 1.2 eV, or about 50%), and in a sixth only one of them found a minimum with the molecule whole. So a lower structure is missed in a few per cent or more. In 25 cases, 1.3 to 2 times the area moved the energy by 0.02 eV on average (1%), and 0.19 at most. In 27 cases on nine crystalline faces, a slab half as thick again moved it by 0.01 eV on average (1%) and 0.08 at most, but on rutile TiO₂(110) the thickness moved it by up to 0.3 eV (12%).", "adsorption_energy_eV": {"r²SCAN+rVV10": -0.11, "rev-vdW-DF2": -0.1, "RPBE-D3": -0.14, "HSE06-D3": -0.18, "ωB97M-V": -0.12}, "agreement": "The 5 functionals agree on the sign. They span 0.08 eV, or 73% of r²SCAN+rVV10's value.", "in_r²SCAN+rVV10": {"geometry": {"about": "A bond here is a distance within 0.4 Å of the sum of two covalent radii, or 0.3 Å with H.", "binding": "No atom of it is within bonding distance of the surface, and it has no ordinary hydrogen bond.", "pair_that_comes_nearest_to_a_bond_ang": {"adsorbate C to surface Se": 3.6}, "height_of_its_lowest_C_over_the_outermost_Se_ang": 3.19, "its_most_changed_bonds_free_and_adsorbed_ang": {"C–O": [[1.126, 1.127]]}, "largest_move_in_the_slab_but_for_H_ang": {"Se": 0.0}, "shortest_distance_to_its_periodic_images_ang": 12.24}, "parts_of_the_energy_eV": {"straining_the_slab": 0.0, "straining_the_adsorbate": 0.0, "joining_the_two_in_those_shapes": -0.11}, "rVV10's_term_within_the_whole_eV": -0.08, "bader_charges_e": {"net_on_the_adsorbate's_atoms": -0.01}, "dipole_of_the_free_adsorbate_debye": 0.18, "shift_of_the_vacuum_level_on_adsorption_eV": 0.0, "vibrations": {"about": "Harmonic and unscaled. The slab is fixed. Modes against the surface are rough, and those under 100 cm⁻¹ aren't listed.", "free_per_cm": [2196], "adsorbed_per_cm": [2184], "change_of_zero_point_energy_on_adsorption_eV": 0.01}, "structure": {"about": "In Å, from the slab's nearest atom, with z along the outward normal.", "cell_ang": [[13.2, 0.0, 0.0], [-6.6, 11.431, 0.0], [0.0, 0.0, 20.0]], "adsorbate": ["C 0.80 1.44 3.20", "O 1.77 0.89 3.35"], "nearest_atoms_of_the_slab": ["Se 0.00 0.00 0.00", "Se 1.65 2.86 0.00", "Se 3.30 0.00 0.00", "Se -1.65 2.86 0.00", "W 1.65 0.95 -1.66", "Se 4.95 2.86 0.00", "Se 1.65 -2.86 0.00", "Se -3.30 0.00 0.00", "Se 0.00 5.72 0.00", "W -1.65 0.96 -1.66"]}}, "orbital_levels_from_the_vacuum_eV": {"about": "A thin slab's edges differ from a thick crystal's, and may be those of either face. An empty level within 1.2 eV of the vacuum is left out.", "r²SCAN+rVV10": {"clean_slab_over_the_whole_zone": {"highest_filled": -5.35, "lowest_empty": -3.65}, "free_adsorbate": {"highest_filled": -9.43, "lowest_empty": -1.61}, "clean_slab_on_the_mesh": {"highest_filled": -5.4, "lowest_empty": -3.58}, "with_the_adsorbate_on_the_mesh": {"highest_filled": -5.4, "lowest_empty": -3.57, "shares_of_those_on_the_adsorbate": [0.0, 0.0]}}, "HSE06": {"clean_slab_over_the_whole_zone": {"highest_filled": -5.48, "lowest_empty": -3.44}, "free_adsorbate": {"highest_filled": -10.32}, "clean_slab_on_the_mesh": {"highest_filled": -5.54, "lowest_empty": -3.36}, "with_the_adsorbate_on_the_mesh": {"highest_filled": -5.54, "lowest_empty": -3.36, "shares_of_those_on_the_adsorbate": [0.0, 0.0]}}}, "runs_below": "They are those on the slab with its adsorbate, and any that ran out of memory. The references' had like inputs, and are left out with their warnings. The first steps were stopped after six on purpose, which the DFT code can call a failure.", "run_times": ["search for poses with the learned potential PET-MAD-S 1.6.0 and D3 (50 atoms): 318 s on 16 vCPUs (AMD EPYC).", "r²SCAN+rVV10 first steps from several poses in the DFT code, 3 runs (50 atoms): 390 to 801 s each on 8 vCPUs (AMD EPYC).", "r²SCAN+rVV10 relaxation, 3 runs (50 atoms): 135 to 285 s each on 8 vCPUs (AMD EPYC).", "r²SCAN+rVV10 forces at displaced structures, for vibrations, in the DFT code (50 atoms): 818 s on 8 vCPUs (AMD EPYC).", "r²SCAN+rVV10 single point, 2 runs (50 atoms): 1,002 to 1,470 s each on 8 vCPUs (AMD EPYC).", "rev-vdW-DF2 and RPBE single points (50 atoms): 74 s on 8 vCPUs (AMD EPYC).", "HSE06 single point (50 atoms): 24 s on one H200.", "ωB97M-V single point (50 atoms): 57 s on one H200."]}